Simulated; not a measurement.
{"formula": "HgCd3Te4", "space_group": "P-4m2", "property": "band gap under pressure", "method": {"name": "r²SCAN+rVV10, from cells of slightly less and more volume with the shape and atoms relaxed, at 0 K", "program": "dft", "known_error": "In our tests of r²SCAN on nine mostly stiff crystals without moments, the gap's dE/d ln V was on average 1.0 eV from the measured one and its dE/dP 7 meV per GPa, though a soft crystal's error per GPa can be many times that."}, "notes": ["The remaining notes are on the crystal's structure and ground state.", "The ground state's two gaps alone don't show whether spin–orbit coupling has inverted the bands.", "Without spin–orbit coupling, a narrow gap in r²SCAN+rVV10 of a compound of Sb, Te, Hg or Tl can be too wide as well as too narrow.", "With spin–orbit coupling a gap in r²SCAN+rVV10 is usually too narrow, unless the bands are inverted, so it needn't be nearer the real one than the gap without."], "caution": "Some of these results are doubtful; see the notes after them.", "structure": {"cell": {"a": 4.612, "c": 13.029}, "sites": [["Hg", "1a", 0, 0, 0], ["Cd", "1d", 0, 0, 0.5], ["Cd", "2f", 0.5, 0.5, 0.2501], ["Te", "2g", 0, 0.5, 0.1256], ["Te", "2g", 0, 0.5, 0.625]], "relaxed_in": "r²SCAN+rVV10", "starting_structure": "a calculated one from the Alexandria database"}, "values": {"gap_slope_with_pressure_meV_per_GPa": 67.6, "gap_slope_with_log_volume_eV": -2.9, "least_direct_gap_slope_with_log_volume_eV": -2.9, "hydrostatic_bulk_modulus_GPa": 42.9}, "ground_state": {"method": "r²SCAN+rVV10", "program": "dft", "energy_above_hull_meV_per_atom": 3, "band_gap_eV": 0.71, "band_gap_with_spin_orbit_eV": 0.46, "magnetic_order": "none"}, "notes_on_the_results": {"notes": ["With 2% less and more volume (steps of 0.02 in ln V), and the shape and atoms relaxed, the pressure changes by +0.90 and −0.82 GPa, which is a bulk modulus of 42.9 GPa. Each 1% of volume changes a by 0.33% and c by 0.33%.", "The r²SCAN+rVV10 gap changes by +58 meV when squeezed and by −58 meV when stretched, so dE/d ln V is −2.90 eV and dE/dP is 67.6 meV per GPa.", "The gap stays direct, so the least direct gap has nearly the same slope.", "Spin–orbit coupling may invert the bands, and these values, which leave it out, could then be far off."]}, "run_times": {"this_property": ["r²SCAN+rVV10 relaxation in a fixed cell, 5 runs (8 atoms, 128 k-points): from 12 s (1 step) to 32 s (3 steps) on 16 vCPUs, summing to 99 s.", "r²SCAN+rVV10 single point with band energies, 3 runs (8 atoms, 100 k-points, bands at 30 k-points): 22 to 23 s each on 4 vCPUs (AMD EPYC), summing to 68 s.", "Together these used 31 vCPU-minutes."]}}